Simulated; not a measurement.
{"formula": "MgHg2Se3", "space_group": "Imm2", "property": "point defect", "of": {"defect": "Se on Hg's site"}, "method": {"name": "r²SCAN+rVV10 supercell at one k-point, searched from several starting structures in PBEsol, corrected for its size, and set against HSE06's band edges", "program": "VASP 6.6.1, with our DFT code for the band edges and the permittivity, and pydefect 0.10.1 for the correction"}, "caution": "Some of these results are doubtful; see the notes after them.", "structure": {"cell": {"a": 4.314, "b": 12.865, "c": 6.041}, "sites": [["Mg", "2a", 0, 0, 0], ["Hg", "4d", 0, 0.3343, 0.0058], ["Se", "2b", 0, 0.5, 0.2712], ["Se", "4d", 0, 0.1619, 0.2479]], "relaxed_in": "r²SCAN+rVV10", "starting_structure": "a calculated one from the Alexandria database"}, "values": {"host_band_gap_eV": 0.97, "stable_charges": [2, 1, 0], "further_charges_may_be_stable": true, "transition_levels": [{"charges": "+2/+1", "above_valence_band_eV": 0.22, "below_conduction_band_eV": 0.75}, {"charges": "+1/0", "above_valence_band_eV": 0.35, "below_conduction_band_eV": 0.61}], "formation_energy_with_fermi_level_at_valence_band_top_eV": {"+2": 0.93, "+1": 1.15, "0": 1.51}, "formation_energy_with_fermi_level_in_mid_gap_eV": 1.51, "growth_for_these_energies": {"favours_the_defect": "most", "chemical_potentials_from_elements_at_0_K_eV": {"Se": -0.07, "Hg": -0.44}, "in_equilibrium_with": ["the phases into which the crystal would decompose, in its place", "solid HgSe from the Materials Project", "solid MgSe from the Materials Project", "solid MgSe₂ from the Materials Project"]}, "opposite_growth": {"chemical_potentials_from_elements_at_0_K_eV": {"Se": -0.51, "Hg": 0.0}, "in_equilibrium_with": ["the phases into which the crystal would decompose, in its place", "elemental Hg", "solid HgSe from the Materials Project"], "adds_to_formation_energy_eV": 0.88}, "unpaired_electrons": {"+2": 0, "+1": 1, "0": 0}, "capture_of_a_carrier": {"charge_before": 1, "captures": "electron", "zero_phonon_line_eV": 0.61, "relaxation_energy_eV": 0.55, "mean_phonon_energy_meV": 19, "huang_rhys_factor": 29.6, "classical_barrier_to_nonradiative_capture_eV": 0.0, "emission_peak_if_radiative_eV": null, "emission_width_at_300_K_eV": null}}, "ground_state": {"method": "r²SCAN+rVV10", "program": "our DFT code", "energy_above_hull_meV_per_atom": 36, "magnetic_order": "none"}, "notes_on_the_results": {"notes": ["Charges from +4 to 0 were calculated, in a supercell of 48 atoms whose images lie 10.5 Å apart. There, at one mean-value k-point, away from Γ, VASP relaxed 19 defect structures with PBEsol, and then, with r²SCAN+rVV10, the best at each charge that the defect held. A relaxation stops, often at its first step in the second functional, once it is predicted to gain under 4 meV more in the first or 8 meV in the second, and that gain is counted. One that runs out of steps may have up to 50 meV left. The size correction (after Kumagai and Oba) uses a static permittivity of 14.3 to 16.9 by axis, from our DFT code's perturbation theory with r²SCAN. That functional gives this crystal a direct gap of only 0.53 eV, so the permittivity is a rough one, from a coarse k-mesh that avoids the points of high symmetry.", "Aligned by the mean electrostatic potential, HSE06's valence-band top lies 0.26 eV below r²SCAN+rVV10's, and its conduction-band bottom 0.23 eV above r²SCAN+rVV10's, whose gap is 0.48 eV with the supercell's settings. These values leave out spin–orbit coupling, which narrows the ground state's gap by 0.08 eV. Unless it is said below, a deep level stays put while those edges move, so its depth changes by that edge's shift.", "At a charge of +2, it has 4 Se at 2.56 to 2.67 Å, where Hg had 4 Se at 2.66 Å. At a charge of +1, with one unpaired electron and 76% of the atoms' spin on two Se, it has 4 Se at 2.51 to 3.06 Å, where Hg had 4 Se at 2.66 Å, and lies 0.6 Å off the site. At a charge of 0, it has 3 Se at 2.53 to 2.71 Å, where Hg had 4 Se at 2.66 Å (of which 1 Se is now 3.37 Å away), and lies 1.0 Å off the site.", "These energies put the crystal 36 meV per atom above its competing phases of other formulas, so it is taken as level with them, which narrows the chemical potentials' range or fixes them.", "At a charge of +1 the defect can capture an electron from the conduction-band bottom, which frees 0.61 eV. The atoms then move, by 5.3 amu^½ Å in mass-weighted distance, and give 0.55 eV to phonons, so the emission peaks at 0.06 eV. Of that relaxation, 0.11 eV is the correction for the cell's size, mostly for the ions' polarisation beyond it. The motion and its forces are only those within the cell. By the forces that set off that motion, the phonons' mean energy is 19 meV, and so the Huang–Rhys factor is 30. That makes the band 0.24 eV wide at half its height in the cold, and 0.41 eV at 300 K. The two states' parabolas cross 0.00 eV up, which is the classical barrier to capture without light. Any error in HSE06's gap passes into these energies. Stiff modes rule the phonons' mean energy, so the Huang–Rhys factor is a lower bound. By these energies so much of what the capture frees goes to phonons that it would hardly give light, so its peak and width are only for information. In our tests in GaN, this method's emission peaks were 0.15 to 0.9 eV too low.", "No run was made at a negative charge, since the search stops where PBEsol shows no level of the defect's own for more electrons, so such a state isn't ruled out. That near the valence-band top, and at so high a charge, (+2/+1) may not lie in the gap at all, given the error of the correction for the cell's size.", "The level (+2/+1) lies inside r²SCAN's own valence band, and would leave the gap if it moved with that edge to HSE06's. The charge +1 is stable by only 0.07 eV, which is within this method's error, so it may not be stable at all. Only the nearest neighbours are listed, so longer bonds may be left out.", "The remaining notes are on the crystal's structure and ground state.", "In r²SCAN+rVV10, a gap as narrow as this crystal's is often half the real one, or less."], "on_the_method": {"known_error": "This sort of defect wasn't checked systematically, but donors' levels deeper than 0.1 eV were 0.4 eV from measured ones on average, and anion vacancies' 0.6 eV; formation energies were 0.5 eV off for Schottky and Frenkel pairs, nearly all in halides, and a like calculation of neutral oxygen vacancies was 0.8 eV off."}}, "run_times": {"this_property": ["Our DFT code, r²SCAN single point, 2 runs (6 atoms): 7 s (72 k-points) and 12 s (240 k-points) on 4 vCPUs (Intel Xeon 6975P-C).", "Our DFT code, r²SCAN single point with band energies, 2 runs (6 atoms, 135 k-points): 13 s (bands at 4 k-points) and 34 s (bands at 136 k-points) on 4 vCPUs.", "Our DFT code, HSE06 single point (6 atoms, 135 k-points): 59 s on 16 vCPUs (AMD EPYC).", "Our DFT code, r²SCAN single point with band energies (6 atoms, 135 k-points, bands at 4 k-points): 7 s on 4 vCPUs (AMD EPYC).", "Our DFT code, r²SCAN DFPT permittivity and Born charges with their ground state (6 atoms, 48 k-points): 3.3 min on 4 vCPUs (Intel Xeon 6975P-C).", "Our DFT code, r²SCAN DFPT Γ-point phonons with their ground state (6 atoms, 48 k-points): 7.2 min on 4 vCPUs (AMD EPYC).", "pydefect, finite-size charge corrections, 23 runs: 2 to 4 s each on 4 vCPUs, summing to 56 s.", "Its runs, timed or not, include those on the perfect crystal, and any on an element, but not those behind its hull of competing phases."]}}